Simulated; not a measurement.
{"material": "amorphous Co₆₀B₂₈Ni₁₂", "nominal_atomic_percent": {"B": 28.0, "Co": 60.0, "Ni": 12.0}, "how_its_cells_were_made": "The learned potential PET-OMat-S 1.0 cooled 4 melts of about 100 atoms (starting temperature 2500 to 3000 K) at 68 to 82 K/ps, with its pressure corrected to DFT's, to 45% of their starting temperature, and then to 300 K in a few ps. VASP, in r²SCAN at one k-point, with collinear spin from a ferromagnetic start, then relaxed each glass's atoms and volume at 0 K. So fast a quench leaves more disorder than a real glass has, and the composition may really crystallise or unmix.", "cell": "Number 4 of 4. One cell's values scatter about the glass's.", "atoms_in_the_cell": {"B": 28, "Co": 60, "Ni": 12}, "structure": {"method": "A learned potential's quench, relaxed in r²SCAN by VASP.", "cubic_cell_side_angstrom": 9.748, "positions_angstrom": {"B": [[6.77, 0.97, 3.81], [4.86, 6.5, 7.5], [7.24, 8.54, 7.89], [9.07, 3.05, 8.52], [0.72, 7.7, 1.2], [3.53, 8.73, 9.26], [0.95, 3.22, 4.7], [4.59, 8.33, 2.52], [8.29, 1.5, 9.24], [2.28, 4.12, 7.07], [0.51, 0.08, 4.76], [2.07, 4.93, 1.74], [1.45, 1.17, 1.58], [6.55, 3.05, 1.31], [3.95, 3.66, 6.23], [5.68, 5.56, 2.89], [4.5, 0.59, 8.72], [7.72, 6.24, 0.53], [2.21, 2.58, 0.27], [5.01, 9.74, 6.61], [2.96, 5.9, 4.34], [5.72, 3.54, 6.39], [5.18, 6.45, 5.75], [9.23, 6.01, 3.77], [2.78, 5.32, 8.41], [3.47, 1.48, 4.02], [6.96, 9.2, 4.63], [2.14, 7.04, 5.64]], "Co": [[3.93, 8.05, 6.02], [3.34, 5.64, 6.4], [1.8, 6.27, 0.18], [6.35, 8.11, 6.16], [1.27, 6.41, 2.78], [7.59, 3.36, 5.72], [8.5, 1.67, 7.2], [9.6, 5.31, 1.16], [0.97, 3.29, 1.68], [9.29, 9.47, 0.95], [6.58, 0.66, 8.5], [1.46, 1.61, 3.58], [0.95, 5.94, 7.4], [2.92, 8.0, 1.29], [3.27, 0.16, 2.56], [7.1, 5.2, 4.31], [5.29, 1.44, 2.49], [7.15, 1.1, 1.13], [2.82, 7.39, 7.95], [8.55, 5.01, 8.38], [3.75, 5.92, 2.36], [0.41, 7.69, 4.68], [8.67, 9.53, 3.47], [6.59, 8.94, 2.61], [8.81, 5.35, 5.88], [5.97, 6.95, 1.46], [4.98, 2.29, 0.09], [5.03, 9.38, 0.77], [0.37, 3.44, 6.71], [7.26, 8.56, 0.24], [4.77, 4.84, 4.61], [5.16, 8.43, 8.2], [6.13, 4.68, 0.12], [8.42, 3.28, 0.64], [3.21, 2.4, 1.99], [6.86, 3.13, 8.19], [1.02, 8.45, 6.82], [5.02, 3.81, 2.27], [9.01, 9.42, 8.29], [5.06, 2.51, 4.66], [9.32, 4.05, 3.5], [9.09, 1.86, 4.79], [6.66, 1.09, 5.87], [3.43, 4.27, 0.41], [9.19, 1.66, 2.25], [2.87, 0.72, 0.21], [1.15, 5.28, 5.07], [2.73, 2.43, 8.12], [7.85, 7.38, 4.43], [9.24, 7.19, 9.35], [4.62, 4.31, 8.07], [3.03, 0.05, 7.46], [4.37, 6.48, 9.58], [6.54, 5.37, 6.71], [7.43, 5.01, 2.06], [1.37, 8.77, 9.23], [4.91, 9.65, 4.44], [0.93, 1.02, 6.72], [8.62, 9.34, 5.91], [6.72, 6.67, 8.62]], "Ni": [[4.8, 1.92, 7.17], [5.42, 7.2, 3.95], [0.56, 1.59, 9.36], [8.58, 7.27, 7.03], [2.44, 9.72, 5.06], [1.11, 9.01, 2.71], [2.59, 2.44, 5.61], [1.1, 4.05, 9.03], [2.54, 4.02, 3.55], [7.23, 2.81, 3.24], [8.65, 7.35, 2.14], [3.01, 7.81, 3.8]]}}, "density": {"method": "The volume that VASP's r²SCAN gave after the learned potential's quench.", "known_error": "Against 31 measured amorphous metals it was 3% high on average, and its root-mean-square error in a change was 9%.", "g_per_cm3": 8.15}}